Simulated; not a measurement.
{"material": "amorphous Al₇₃Ge₂₇ oxide", "nominal_atomic_percent": {"Al": 27.7, "Ge": 10.25, "O": 62.05}, "how_its_cells_were_made": "The learned potential PET-MAD-S 1.6 cooled 6 melts of about 101 atoms (starting temperature 3200 to 3800 K) at 71 to 84 K/ps, with its pressure corrected to DFT's, to 45% of their starting temperature, and then to 300 K in a few ps. VASP, in r²SCAN+rVV10 without spin, then relaxed each glass's atoms and volume at 0 K. Springs kept the hot anions from pairing. So fast a quench leaves more disorder than a real glass has, and the composition may really crystallise or unmix.", "cell": "Number 6 of 6. One cell's values scatter about the glass's.", "atoms_in_the_cell": {"Al": 28, "Ge": 10, "O": 62}, "structure": {"method": "A learned potential's quench, last relaxed in r²SCAN+rVV10 by our DFT code.", "cubic_cell_side_angstrom": 10.434, "positions_angstrom": {"Al": [[6.36, 4.22, 9.88], [8.62, 6.1, 1.95], [6.38, 0.99, 9.52], [8.38, 2.47, 5.5], [8.84, 0.65, 0.81], [4.79, 1.18, 6.84], [2.59, 0.85, 1.89], [9.77, 7.72, 4.22], [6.59, 3.7, 7.29], [1.62, 4.78, 9.94], [0.98, 2.07, 9.79], [0.19, 4.66, 4.31], [4.89, 2.45, 1.5], [1.13, 9.78, 9.98], [0.37, 8.65, 1.95], [9.71, 3.54, 1.75], [7.63, 1.4, 3.17], [3.53, 3.79, 8.1], [2.25, 0.79, 7.29], [8.7, 2.71, 8.87], [3.36, 8.45, 7.71], [6.41, 7.39, 0.45], [0.43, 7.32, 8.05], [6.42, 7.34, 3.72], [5.56, 2.38, 4.48], [2.03, 3.86, 2.16], [5.75, 10.21, 1.72], [1.88, 9.67, 4.58]], "Ge": [[5.11, 6.2, 6.19], [0.93, 1.83, 4.54], [3.01, 4.22, 4.93], [8.49, 8.94, 9.11], [9.22, 5.35, 9.17], [3.62, 8.65, 0.64], [7.76, 9.59, 5.89], [8.63, 5.81, 5.89], [4.15, 5.56, 0.27], [4.9, 9.49, 4.65]], "O": [[9.29, 6.41, 7.53], [1.53, 3.31, 5.49], [1.76, 8.56, 0.93], [6.25, 8.67, 5.5], [7.64, 4.64, 8.68], [5.64, 2.72, 6.2], [5.73, 1.57, 2.8], [5.8, 5.97, 10.03], [6.97, 6.77, 2.07], [10.33, 6.29, 5.11], [7.99, 6.82, 4.52], [10.27, 8.76, 8.95], [5.72, 8.97, 3.15], [4.19, 7.08, 1.22], [7.84, 9.02, 7.53], [3.71, 4.92, 6.43], [9.69, 1.61, 4.74], [7.2, 2.56, 9.88], [9.67, 1.69, 9.95], [9.24, 9.01, 5.24], [2.01, 5.04, 3.71], [3.34, 2.19, 7.23], [4.74, 0.76, 5.03], [5.94, 0.66, 7.96], [3.17, 2.5, 1.87], [0.79, 8.68, 3.67], [9.21, 4.16, 5.51], [7.83, 10.39, 9.87], [5.18, 4.04, 0.84], [3.35, 8.79, 4.72], [1.68, 0.84, 0.47], [7.45, 0.68, 5.07], [4.7, 7.35, 7.37], [5.12, 6.44, 4.49], [9.59, 7.47, 2.4], [4.23, 3.46, 4.02], [1.81, 0.67, 3.44], [7.55, 0.02, 2.01], [9.48, 4.88, 2.9], [2.15, 3.26, 9.15], [0.74, 3.61, 0.75], [1.17, 0.63, 8.6], [3.05, 8.96, 9.42], [8.0, 7.53, 10.01], [6.74, 5.33, 6.41], [3.6, 10.1, 7.12], [8.77, 5.01, 0.53], [5.28, 1.11, 0.43], [3.23, 5.41, 9.15], [7.28, 2.89, 4.15], [2.59, 5.09, 1.05], [1.42, 0.51, 5.76], [3.8, 10.0, 1.84], [10.05, 3.85, 8.72], [8.79, 2.09, 1.95], [8.03, 2.55, 7.23], [0.47, 6.13, 9.45], [5.27, 3.78, 8.51], [10.07, 9.82, 0.89], [5.58, 8.94, 0.39], [1.81, 7.8, 7.22], [0.67, 3.07, 3.14]]}}, "density": {"method": "The volume that VASP's r²SCAN+rVV10 gave after the learned potential's quench.", "known_error": "It was 4% from the measured density (root mean square) in 45 oxide glasses and dense films.", "g_per_cm3": 3.62}, "thermal_conductivity": {"method": "Calculated by the harmonic theory of Allen and Feldman, in r²SCAN+rVV10 without spin, by our plane-wave PAW DFT code. That relaxed the cell's atoms again at its volume, to 0.003 eV/Å, and found its force constants by perturbation theory, at 500 eV and Γ. They were interpolated to 4×4×4 wavevectors, with the long-ranged forces of the Born charges. A mode's diffusivity sums its couplings to the others by the heat flux, and we gave that sum's delta function a Gaussian's standard deviation of 1.5 meV, which is four spacings of the lower half of the modes. The modes have Bose–Einstein statistics, and the structure is frozen at every temperature. Anharmonicity, the long free paths of sound waves, any electrons' heat and a film's interfaces are left out.", "known_error": "It usually reads low, and it failed its check on films. For about 55 bulk oxide glasses at room temperature, it gave a median 0.8 of the measured value, and 0.65 to 1.1 for eight in ten. About a quarter of those were measured as diffusivities, which we multiplied by our own heat capacities. For 19 oxide and nitride films the median was 0.8 too, but that range was 0.5 to 1.6, and it predicted the changes between one laboratory's films no better than assuming none. In–Zn and In–Ga–Zn oxides read 0.45 to 0.75, and no oxide of Hf or Zr could be checked. Other temperatures are nearly unchecked, and the cold values can be much lower still, as Si₃N₄'s was at 100 K.", "cautions": ["Some of these results are doubtful; see the notes after them."], "at_300_k_w_per_m_k": 1.19, "along_x_y_and_z_at_300_k_w_per_m_k": [1.3, 1.09, 1.18], "by_temperature_w_per_m_k": {"100 K": 0.496, "150 K": 0.751, "200 K": 0.944, "250 K": 1.09, "300 K": 1.19, "400 K": 1.32, "500 K": 1.4, "600 K": 1.45}, "notes_on_the_results": {"cautions": ["In this cell, some interpolated modes away from Γ are imaginary, and are left out."]}}, "dielectric_response": {"method": "Perturbation theory in r²SCAN+rVV10 by our DFT code, on a shifted 2×2×2 mesh, with the ions' part from the harmonic modes at Γ. One soft mode can dominate that part in a cell.", "known_error": "These weren't themselves checked against measurements. In 356 oxide cells both constants were a median 2% above those of a method in VASP, whose static constant erred by about 25% against measured oxides. That one was 1.6 to 1.8 times too high for five of nine films with much La or Zr, and only 0.4 to 0.6 of the four highest measured constants, those of Nb₂O₅, SrTa₂O₆, LaLuO₃ and a bismuth borate.", "electronic_dielectric_constant": 2.93, "static_dielectric_constant": 9.26, "mean_born_charges_e": {"Al": 2.81, "Ge": 3.42, "O": -1.82}}, "run_times": ["r²SCAN+rVV10 relaxation, perturbation theory with a field and Allen–Feldman sums in our DFT code (100 atoms): 383 s on 16 vCPUs (AMD EPYC)."]}